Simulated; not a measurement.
{"material": "amorphous SiO₂/largely crystalline HfO₂ with an oxide layer of 50% Mo and 50% Zr", "family": "dipole layers between amorphous silica and largely crystalline hafnia", "design": {"dopant": "Zr", "codopant": "Mo", "share": 50}, "added_cations_1e14_per_cm2": {"Mo": 3.63, "Zr": 3.63}, "method": "Learned potentials made this structure. NEP89 quenched the two films, and PET-MAD relaxed them, and then, with every mass set to 25 u, melted the middle of the stack at 5000 K, held it at 3200 K for 4.5 ps, cooled it to 1400 K in 9 ps and then to 100 K, and relaxed it. r²SCAN in our DFT code at 500 eV (PAW, Γ point, dipole correction) then relaxed it for up to 12 steps, towards 0.12 eV/Å. Atoms tagged 0 stayed where the potentials put them, and those tagged 2 moved as one body. The undoped stacks' and crystalline oxides' values were calculated beforehand in our DFT code, with the same PAW files. A threshold shift is the vacuum step of a blank, which is the same stack with a layer of HfO₂, less this stack's.", "check_against_measurements": {"summary": "This method missed its check against measured shifts twice. At first, against the stack with no layer, only three of La, Al, Y, Mg and Sc had the right sign, where four were asked. The blank was brought in after that, and Ti, Ta, Sr and three lanthanides were tried, the last with Y standing in for them in the melt. Differences between layers were then 0.32 V off (root mean square), where 0.25 was allowed and predicting no change gives 0.44. Against the blank, ten of the 11 shifts were too negative, and two of the three measured as positive weren't reproduced. The most negative shift was about twice the largest reported for it, and for the four new elements with negative measured shifts, differences were no better than predicting none. So the check supports a large change's direction, and not its size. Most measured doses are unknown, and two values are inferred from abstracts. The other elements, and the gap, thickness and energy, are unchecked.", "properties": {"threshold shift": {"bar": "missed, with differences between layers 0.32 V off, where 0.25 was allowed and predicting no change gives 0.44, and two of three measured positive shifts not reproduced", "least_change_taken_as_resolved": "0.75 V"}}}, "limits": "There is no silicon channel, gate metal or fixed charge, and the layer was put at the interface by hand. The potentials have no explicit long-range electrostatics. PET-MAD's energies favour large dipoles more than r²SCAN's do, so it probably exaggerates differences between layers. The slab's free faces can set its gap. The melt's height is fixed by an assumed volume for each oxide, which the added thickness mostly repeats.", "zero_of_the_shifts": "The blank only adds HfO₂ to HfO₂, which should shift nothing, yet its vacuum step lies 0.26 ± 0.05 V from that of the stack with no layer, for an unknown cause. So the zero of these shifts is unsure by about that much, and those from the blank were mostly more negative than the measured ones. This layer's mean shift is negative from the blank and positive from the stack with no layer, so the calculation doesn't show which way it moves a threshold.", "cells": 123, "threshold_shift_V": {"mean": -0.153, "standard_error": 0.071}, "added_thickness_angstrom": {"mean": 3.552, "standard_error": 0.023}, "slab_gap_r2SCAN_plus_HSE06_opening_eV": {"mean": 3.401, "standard_error": 0.049}, "energy_per_cation_from_crystalline_oxide_eV": {"mean": 0.061, "standard_error": 0.036}, "single_cells_shifts_V": [-0.13, -2.15, -0.62, -0.73, -0.72, 1.57, -0.07, -1.0, -0.16, -0.42, 0.09, 0.73, -0.33, -0.4, -0.34, -1.36, -0.83, -1.32, 0.08, 0.7, -0.12, 0.33, -0.41, -0.69, -0.92, 0.78, -0.76, -0.36, 0.81, 0.12, 0.41, -0.3, -0.93, 0.33, 1.53, -0.98, -1.24, -0.94, 0.09, 0.87, 1.16, -0.16, -0.8, 0.49, -1.5, -0.18, -0.03, 0.51, -0.02, 0.08, -1.36, -1.41, 0.21, -0.46, 0.28, -0.6, -0.46, 0.83, -1.22, -0.02, -0.07, -0.47, -0.1, 0.27, -0.11, 1.12, -1.27, -1.33, 0.68, 0.1, -1.87, -0.5, 1.06, -1.03, 0.45, -0.69, 0.1, -0.99, 0.66, -0.45, -0.85, 0.36, -2.12, -0.35, 0.45, -0.61, 1.29, 0.29, -0.44, -0.8, -0.08, 0.07, 0.67, -0.95, 0.59, -0.94, -0.54, -0.38, 0.77, 0.56, 0.84, 0.07, 0.14, 0.09, 2.06, -1.18, 0.68, 0.04, -0.29, 0.51, 0.45, -0.73, 0.17, -0.29, -0.35, -0.42, 1.18, 1.56, -0.31, -0.03, -0.66, -0.75, 0.24], "report": "Means over 123 cells, each ± its standard error. Learned potentials melted, quenched and relaxed them, and r²SCAN relaxed their middles further.\nLeft out: 4 because the gap was under 0.2 eV; 1 because an atom of the melt reached an outer face.\nThreshold shift from the blank: −0.15 ± 0.07 V. Single cells scatter by 0.79 V, with quartiles of −0.71, −0.13 and +0.35 V.\nThat is a dipole of −0.06 ± 0.03 D for each added cation, counted positive where the hafnia's side is positive.\nFrom the stack with no layer, the shift would be +0.12 ± 0.07 V. The check against measurements didn't settle which zero is better. The two zeros give opposite signs here.\nFormal ionic charges on the same atoms, with no electronic screening, would give +0.56 ± 0.39 V from the blank.\nIn 4 of the cells, HSE06 at fixed atoms moves the shift by −0.06 ± 0.01 V. That isn't included.\nNo measured shift was compared for Mo.\nNo measured shift was compared for Zr.\nMo: effective coordination number 4.1, with Mo–O bonds of 1.80 Å. Of its oxygens, 14% also bind Si and 42% Hf. Its depths have a standard deviation of 1.6 Å.\nZr: effective coordination number 5.2, with Zr–O bonds of 2.07 Å. Of its oxygens, 23% also bind Si and 54% Hf. Its depths have a standard deviation of 2.0 Å.\nAgainst the stack with no layer, Si–O–Si bridges change by +0.2 ± 0.2 a cell, and oxygens on just one Si by −0.4 ± 0.3. Against the blank, whose HfO₂ itself opens about two bridges, they change by +2.3 ± 0.2 and −4.5 ± 0.3.\nThickness added to the stack with no layer: +3.55 ± 0.02 Å. The melt was held 3.42 Å taller, by an assumed 47.2 Å³ for each added cation with its oxygen, so this thickness mostly repeats an input.\nGap of the whole slab: 3.40 ± 0.05 eV, against 5.09 in the blank. It is r²SCAN's mean of 2.34 eV, plus the 1.06 eV that HSE06 adds in 4 of the cells.\nIn r²SCAN the highest filled state lies 95% on O, with 38% in the two unmelted outer layers. In r²SCAN the lowest empty state lies 57% on Mo, 38% on O, with 0% in the two unmelted outer layers. A state's shares are as our DFT code divides it among the atoms, and another division would give other shares.\nEnergy to take in a cation from MoO₃ (space group 52, relaxed in r²SCAN in VASP) and ZrO₂ (space group 14, relaxed in r²SCAN in VASP): +0.06 ± 0.04 eV. It includes what the fast quench leaves in the glass.\nr²SCAN's root mean square force on the melted atoms was 0.19 eV/Å before it relaxed them. The largest force left in a cell has a median of 0.10 eV/Å, and is at most 2.70.", "run_times": ["melt and quench of 2 cells with the learned potential PET-MAD, 64 runs (172 atoms): 2,144 to 6,633 s each on 4 vCPUs (AMD EPYC, Intel Xeon).", "r²SCAN relaxation in our DFT code, 127 runs (172 atoms): 118 to 975 s each on 16 vCPUs (AMD EPYC, Intel Xeon).", "HSE06 single point in our DFT code, 4 runs (172 atoms): 532 to 841 s each on 16 vCPUs (AMD EPYC)."]}